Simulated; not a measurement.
{"material": "amorphous SiO₂/largely crystalline HfO₂ with an oxide layer of Na", "family": "dipole layers between amorphous silica and largely crystalline hafnia", "design": {"dopant": "Na", "codopant": null, "share": 50}, "added_cations_1e14_per_cm2": {"Na": 7.26}, "method": "Learned potentials made this structure. NEP89 quenched the two films, and PET-MAD relaxed them, and then, with every mass set to 25 u, melted the middle of the stack at 5000 K, held it at 3200 K for 4.5 ps, cooled it to 1400 K in 9 ps and then to 100 K, and relaxed it. r²SCAN at 500 eV (PAW, Γ point, dipole correction) then relaxed it for up to 12 steps, towards 0.12 eV/Å. Atoms tagged 0 stayed where the potentials put them, and those tagged 2 moved as one body. The undoped stacks' and crystalline oxides' values were calculated beforehand in the DFT code, with the same PAW files. A threshold shift is the vacuum step of a blank, which is the same stack with a layer of HfO₂, less this stack's.", "check_against_measurements": "This method missed its check: for six elements, differences between mean shifts were 0.32 V off, where 0.25 was allowed and predicting no change gives 0.44. That supports a large change's direction, and not its size. The other quantities are unchecked. No measured shift was compared for Na.", "limits": "There is no silicon channel, gate metal or fixed charge, and the layer was put at the interface by hand. The potentials have no explicit long-range electrostatics. PET-MAD's energies favour large dipoles more than r²SCAN's do, so it probably exaggerates differences between layers. The slab's free faces can set its gap. The melt's height is fixed by an assumed volume for each oxide, which the added thickness mostly repeats.", "note": "This is one small glass. Its step scatters from glass to glass by 0.6 to 1.2 V, depending on the layer, so only the mean of many is a prediction. A state's shares are as the DFT code divides it among the atoms, and another division would give other shares.", "zero_of_the_shifts": "The blank only adds HfO₂ to HfO₂, which should shift nothing, yet its vacuum step lies 0.26 ± 0.05 V from that of the stack with no layer, for an unknown cause. So the zero of these shifts is unsure by about that much, and those from the blank were mostly more negative than the measured ones.", "threshold_shift_of_all_cells_V": {"mean": -1.595, "standard_error": 0.097, "cells": 127, "mean_from_the_stack_with_no_layer": -1.33}, "r2SCAN": {"vacuum_step_hafnia_less_silica_eV": 1.694, "slab_gap_eV": 2.744, "highest_filled_state_shares": {"O": 0.96, "Si": 0.01, "Hf": 0.03, "Na": 0.0}, "lowest_empty_state_shares": {"O": 0.67, "Si": 0.29, "Hf": 0.0, "Na": 0.04}, "threshold_shift_V": -2.148, "largest_force_left_eV_per_angstrom": 0.414, "dopants": {"Na": {"effective_coordination_number": 4.51, "oxygen_bond_angstrom": 2.349, "share_of_its_oxygens_on_Si": 0.61, "share_of_its_oxygens_on_Hf": 0.55}}, "Si_O_Si_bridges": 42, "oxygens_on_one_Si": 12, "O_O_bonds": 0}, "structure_from_the_learned_potentials": {"cell_angstrom": [10.5, 10.5, 28.0], "elements": "O O Si Si Si O O O Si O O Si O O Si O Si O Si Si O O O O O Si O Si O O O O Si O Si Si O O Si O O O O Si O O O O O O Si O O Si O O O O O O Si O Si O Si Si O O O Si Si O O O O O O O Hf O O Hf O Hf O Hf Hf O Hf O Hf Hf O O Hf O O O Hf O O O O O O Hf O O Hf O O Hf O O Hf O Hf O Hf O Hf Hf Hf O Hf O Hf O O O Hf O O O O O O O O O Hf O O Hf Na Na O O O Na Na O Na Na Na Na", "tags": "111000111001100110111010000111100000001000100111101011110011111010111000221111211121221112211211222122211221112111112111122122111212121122111112111111111111", "positions_angstrom": [[6.267, 8.804, 10.09], [9.586, 0.675, 10.591], [1.051, 6.091, 11.158], [5.177, 0.056, 6.794], [10.236, 8.836, 7.18], [8.065, 0.122, 8.494], [5.726, 3.749, 10.278], [3.343, 2.337, 9.887], [6.664, 2.045, 13.978], [1.141, 4.42, 7.574], [4.697, 5.555, 5.614], [0.591, 3.698, 13.038], [8.042, 2.531, 14.633], [2.021, 5.082, 5.209], [1.091, 3.98, 6.008], [2.477, 6.578, 11.536], [3.093, 0.181, 11.862], [6.965, 6.523, 6.757], [9.083, 10.014, 9.639], [4.979, 4.968, 9.465], [1.046, 6.118, 9.449], [5.476, 10.496, 8.357], [10.39, 7.244, 11.397], [4.266, 1.364, 6.395], [8.49, 2.088, 6.765], [3.159, 6.142, 5.74], [2.283, 10.496, 5.424], [5.624, 10.29, 9.988], [0.392, 4.738, 11.766], [0.583, 2.472, 9.675], [5.483, 6.364, 10.111], [9.384, 10.019, 6.384], [2.674, 8.983, 5.938], [4.204, 9.258, 6.515], [2.622, 1.268, 6.408], [8.585, 3.684, 6.421], [8.774, 4.814, 7.601], [2.877, 6.382, 7.327], [2.01, 1.607, 9.541], [6.706, 0.15, 6.188], [2.934, 7.616, 5.056], [1.292, 8.655, 6.769], [2.533, 9.402, 12.726], [8.154, 0.487, 6.916], [1.854, 2.555, 5.829], [8.64, 8.997, 10.793], [3.37, 4.914, 9.306], [3.332, 7.366, 14.315], [7.594, 6.911, 11.594], [9.471, 7.399, 6.988], [6.793, 2.672, 10.994], [7.084, 4.106, 5.83], [7.926, 6.909, 9.078], [9.872, 2.255, 10.766], [6.389, 1.172, 10.429], [1.896, 0.371, 10.688], [10.009, 3.853, 5.575], [5.543, 4.683, 7.978], [3.404, 1.35, 12.884], [9.002, 8.312, 13.373], [8.959, 7.788, 11.85], [2.871, 4.069, 15.974], [2.582, 8.799, 14.297], [2.164, 1.002, 7.967], [6.833, 7.29, 10.207], [2.068, 5.464, 8.39], [10.439, 2.357, 12.28], [4.316, 10.124, 10.912], [8.371, 2.948, 10.588], [8.352, 6.4, 7.62], [6.032, 5.204, 6.504], [10.206, 9.215, 8.761], [9.304, 3.322, 21.3], [1.798, 10.183, 20.681], [5.122, 3.528, 18.061], [5.358, 2.328, 14.932], [8.935, 0.082, 15.033], [2.269, 6.393, 16.972], [3.24, 8.583, 21.129], [0.12, 3.455, 16.992], [9.751, 1.812, 19.449], [10.137, 7.736, 15.283], [9.882, 8.667, 22.944], [5.953, 3.822, 20.05], [1.828, 1.588, 22.606], [3.009, 1.547, 20.943], [4.917, 7.992, 15.514], [4.818, 5.573, 20.027], [2.911, 2.186, 14.796], [4.058, 3.365, 21.095], [8.615, 1.404, 21.095], [0.418, 0.132, 19.072], [6.231, 9.566, 16.06], [6.739, 4.739, 21.84], [5.889, 10.3, 20.096], [0.362, 8.706, 18.473], [9.695, 7.017, 21.058], [7.141, 7.73, 22.871], [5.866, 6.603, 21.919], [10.27, 5.253, 19.334], [9.809, 10.158, 20.804], [1.433, 3.539, 20.806], [1.909, 8.635, 22.759], [6.686, 1.907, 20.373], [5.072, 6.522, 16.88], [0.555, 6.909, 22.519], [1.652, 6.799, 20.821], [1.891, 1.613, 19.12], [5.358, 1.795, 17.059], [2.402, 4.875, 18.994], [1.821, 5.014, 22.829], [8.103, 10.052, 17.179], [0.47, 6.262, 14.328], [6.436, 2.882, 12.536], [7.395, 9.39, 14.358], [8.358, 8.249, 16.072], [8.648, 5.227, 21.06], [10.341, 6.429, 16.842], [0.477, 3.436, 18.998], [6.683, 0.492, 13.458], [0.982, 5.037, 15.802], [2.952, 5.16, 21.12], [0.44, 3.371, 22.5], [3.584, 9.563, 15.322], [8.311, 8.526, 21.466], [9.824, 1.406, 22.788], [1.24, 6.931, 18.688], [7.662, 4.467, 19.389], [6.049, 7.918, 13.928], [7.308, 10.32, 21.464], [3.776, 5.082, 17.496], [9.845, 5.197, 22.841], [7.444, 9.448, 18.955], [5.325, 8.375, 20.682], [7.394, 6.911, 20.491], [2.942, 8.119, 19.184], [3.87, 6.75, 22.181], [4.236, 0.007, 21.367], [3.471, 1.482, 16.513], [7.335, 1.361, 17.079], [9.72, 1.933, 15.644], [4.892, 0.54, 18.561], [9.976, 0.487, 17.287], [0.616, 10.256, 22.394], [1.665, 8.572, 10.336], [8.477, 5.953, 17.933], [1.048, 1.497, 14.9], [1.078, 8.994, 14.84], [10.316, 3.794, 14.461], [3.107, 10.009, 17.542], [0.127, 0.056, 13.318], [2.149, 3.665, 13.419], [5.855, 7.309, 18.839], [3.697, 3.401, 11.836], [4.376, 7.181, 12.358], [4.967, 2.38, 8.455]]}, "structure_after_r2SCAN": {"cell_angstrom": [10.5, 10.5, 28.0], "elements": "O O Si Si Si O O O Si O O Si O O Si O Si O Si Si O O O O O Si O Si O O O O Si O Si Si O O Si O O O O Si O O O O O O Si O O Si O O O O O O Si O Si O Si Si O O O Si Si O O O O O O O Hf O O Hf O Hf O Hf Hf O Hf O Hf Hf O O Hf O O O Hf O O O O O O Hf O O Hf O O Hf O O Hf O Hf O Hf O Hf Hf Hf O Hf O Hf O O O Hf O O O O O O O O O Hf O O Hf Na Na O O O Na Na O Na Na Na Na", "tags": "111000111001100110111010000111100000001000100111101011110011111010111000221111211121221112211211222122211221112111112111122122111212121122111112111111111111", "positions_angstrom": [[6.106, 8.766, 10.142], [9.493, 0.62, 10.669], [0.982, 6.205, 11.057], [5.177, 0.056, 6.794], [10.236, 8.836, 7.18], [8.065, 0.122, 8.494], [5.622, 3.685, 10.22], [3.074, 2.54, 9.824], [6.415, 2.192, 13.983], [1.141, 4.42, 7.574], [4.697, 5.555, 5.614], [0.403, 3.864, 12.886], [7.72, 2.765, 14.716], [2.021, 5.082, 5.209], [1.091, 3.98, 6.008], [2.44, 6.611, 11.416], [2.965, 0.326, 11.785], [6.965, 6.523, 6.757], [9.061, 9.994, 9.631], [4.988, 4.984, 9.463], [1.003, 6.178, 9.354], [5.476, 10.496, 8.357], [10.409, 7.428, 11.307], [4.266, 1.364, 6.395], [8.49, 2.088, 6.765], [3.159, 6.142, 5.74], [2.283, 10.496, 5.424], [5.544, 10.279, 10.0], [0.219, 4.894, 11.61], [0.334, 2.392, 9.474], [5.55, 6.329, 10.139], [9.384, 10.019, 6.384], [2.674, 8.983, 5.938], [4.204, 9.258, 6.515], [2.622, 1.268, 6.408], [8.585, 3.684, 6.421], [8.774, 4.814, 7.601], [2.877, 6.382, 7.327], [1.836, 1.67, 9.48], [6.706, 0.15, 6.188], [2.934, 7.616, 5.056], [1.292, 8.655, 6.769], [2.426, 9.537, 12.627], [8.154, 0.487, 6.916], [1.854, 2.555, 5.829], [8.47, 8.927, 10.653], [3.379, 4.992, 9.303], [3.196, 7.462, 14.148], [7.66, 6.874, 11.6], [9.471, 7.399, 6.988], [6.68, 2.661, 10.998], [7.084, 4.106, 5.83], [7.901, 6.929, 9.054], [9.724, 2.227, 10.678], [6.31, 1.146, 10.454], [1.763, 0.46, 10.615], [10.009, 3.853, 5.575], [5.543, 4.683, 7.978], [3.255, 1.552, 12.729], [8.998, 8.571, 13.252], [8.961, 7.86, 11.845], [2.616, 4.22, 15.9], [2.499, 8.923, 14.193], [2.164, 1.002, 7.967], [6.874, 7.316, 10.249], [2.068, 5.464, 8.39], [10.362, 2.484, 12.125], [4.158, 10.231, 10.801], [8.235, 2.907, 10.505], [8.352, 6.4, 7.62], [6.032, 5.204, 6.504], [10.206, 9.215, 8.761], [8.874, 3.372, 21.076], [1.368, 10.233, 20.457], [4.676, 3.608, 17.893], [5.038, 2.515, 14.83], [8.797, 0.348, 14.644], [1.976, 6.589, 16.806], [2.81, 8.633, 20.905], [-0.25, 3.588, 16.789], [9.35, 1.837, 19.23], [10.168, 8.042, 15.679], [9.452, 8.717, 22.72], [5.536, 3.858, 19.86], [1.399, 1.638, 22.382], [2.58, 1.597, 20.719], [4.842, 8.048, 15.287], [4.316, 5.619, 19.626], [2.723, 2.441, 14.656], [3.628, 3.415, 20.872], [8.185, 1.454, 20.871], [0.043, 0.202, 18.822], [6.101, 9.584, 15.887], [6.309, 4.789, 21.616], [5.443, 10.353, 19.911], [0.085, 8.821, 17.813], [9.265, 7.067, 20.834], [6.711, 7.78, 22.647], [5.436, 6.653, 21.695], [9.745, 5.212, 19.203], [9.379, 10.208, 20.58], [1.003, 3.589, 20.582], [1.48, 8.685, 22.536], [6.238, 1.952, 20.145], [4.836, 6.623, 16.71], [0.125, 6.959, 22.295], [1.222, 6.848, 20.597], [1.468, 1.653, 18.881], [4.894, 1.872, 16.956], [1.876, 4.997, 18.763], [1.391, 5.064, 22.605], [7.698, 10.208, 17.088], [0.229, 6.616, 14.425], [6.33, 2.991, 12.503], [7.339, 9.512, 14.178], [8.286, 8.551, 15.872], [8.218, 5.276, 20.836], [10.029, 6.375, 16.888], [0.061, 3.501, 18.797], [6.422, 0.644, 13.472], [0.732, 5.168, 15.666], [2.522, 5.209, 20.896], [0.01, 3.421, 22.276], [3.595, 9.65, 15.144], [7.881, 8.576, 21.242], [9.394, 1.456, 22.564], [0.827, 6.963, 18.504], [7.2, 4.508, 19.144], [5.997, 8.02, 13.702], [6.878, 10.37, 21.24], [3.498, 5.307, 17.483], [9.415, 5.247, 22.617], [7.075, 9.501, 18.8], [4.895, 8.424, 20.458], [6.952, 6.953, 20.31], [2.464, 8.214, 18.986], [3.44, 6.8, 21.957], [3.806, 0.057, 21.143], [3.057, 1.512, 16.301], [6.836, 1.44, 17.001], [9.53, 2.052, 15.398], [4.383, 0.597, 18.412], [9.577, 0.654, 17.045], [0.186, 10.306, 22.17], [1.774, 8.653, 10.326], [8.185, 5.046, 17.281], [0.85, 1.748, 14.629], [1.06, 9.229, 14.83], [10.042, 4.032, 14.228], [2.681, 9.961, 17.254], [0.053, 0.077, 13.21], [1.95, 3.93, 13.295], [5.763, 7.388, 18.583], [3.459, 3.649, 11.706], [4.33, 7.242, 12.25], [4.8, 2.345, 8.543]]}, "run_times": ["melt and quench of 2 cells with the learned potential PET-MAD, 64 runs (156 atoms): 2,113 to 5,849 s each on 4 vCPUs (AMD EPYC, Intel Xeon).", "r²SCAN relaxation, 127 runs (156 atoms): 108 to 734 s each on 16 vCPUs (AMD EPYC, Intel Xeon).", "HSE06 single point, 4 runs (156 atoms): 373 to 751 s each on 16 vCPUs (AMD EPYC, Intel Xeon)."]}